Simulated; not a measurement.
{"formula": "Na2Al2Si3O10·2H2O", "space_group": "Fdd2", "property": "Bader charges", "method": {"name": "r²SCAN, with Bader's analysis of the density", "program": "our DFT code", "known_error": "In our tests on over 100 crystals, our DFT code's and VASP's mean charges of an element differed by 0.01 e in the median, and by about 0.3 e at most, in perchlorates, where our DFT code's match a calculation with all the electrons."}, "notes": ["Sites are numbered by element in the order of the structure's list, and are given only where an element's atoms differ by 0.05 e or more.", "A Bader charge is not an oxidation state: in a salt it's usually smaller, and in an alloy it also counts how the atoms share the space.", "Our own script averages the atoms' charges, and gives any maximum of the density on a bond between two like atoms of a non-metal or metalloid to those atoms.", "The remaining notes are on the crystal's structure and ground state.", "The gap in r²SCAN is typically 20 to 30% too narrow, by our tests."], "caution": "The crystal's structure or ground state is in some doubt; see the notes after the results.", "values": {"mean_charges_e": {"Na": 0.9, "Al": 2.58, "H": 0.62, "Si": 3.34, "O": -1.62}, "charges_of_unlike_sites_e": {"O1": -1.68, "O2": -1.7, "O3": -1.26, "O4": -1.69, "O5": -1.69, "O6": -1.7}, "mean_basin_volumes_Å3": {"Na": 8.7, "Al": 3.5, "H": 2.2, "Si": 2.7, "O": 18.6}}, "structure": {"cell": {"a": 18.266, "b": 18.591, "c": 6.585}, "sites": [["Na", "16b", 0.0297, 0.2193, 0], ["Al", "16b", 0.0366, 0.4054, 0.2523], ["H", "16b", 0.051, 0.3562, 0.8309], ["H", "16b", 0.1026, 0.3118, 0.6875], ["Si", "8a", 0, 0, 0.3672], ["Si", "16b", 0.0975, 0.0382, 0.9944], ["O", "16b", 0.0225, 0.4308, 0.0002], ["O", "16b", 0.0449, 0.0978, 0.8914], ["O", "16b", 0.0559, 0.3108, 0.7567], ["O", "16b", 0.0702, 0.0226, 0.2277], ["O", "16b", 0.0687, 0.3167, 0.2577], ["O", "16b", 0.0984, 0.4641, 0.3672]], "relaxed_in": "r²SCAN", "starting_structure": "a measured one from the Crystallography Open Database"}, "ground_state": {"method": "r²SCAN", "program": "our DFT code", "energy_above_hull_meV_per_atom": 0, "magnetic_order": "none"}, "notes_on_the_results": {"notes": ["The basins leave out 5% of the cell, where the density is under 0.001 electrons per bohr³.", "The remaining notes are on the crystal's structure and ground state.", "Learned potentials relaxed some other structures of this formula and put them higher, and DFT didn't calculate them, so one may still be lower."]}, "run_times": {"this_property": ["Our DFT code, r²SCAN single point with Bader charges (46 atoms, 81 k-points): 34 s on 16 vCPUs (AMD EPYC)."]}}